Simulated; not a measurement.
{"formula": "SrAgGaGe2", "space_group": "I-4m2", "property": "phonon-limited electrical resistivity", "method": {"name": "An attempt at harmonic phonons and their coupling to the electrons by linear response in r²SCAN, without spin–orbit coupling", "program": "dft", "known_error": "In our tests, several metals that have been made had an imaginary phonon in PBEsol, and of the 48 that didn't, three had one in r²SCAN."}, "values": {"resistivity_300K_microohm_cm": null}, "structure": {"cell": {"a": 4.511, "c": 10.633}, "sites": [["Sr", "2a", 0, 0, 0], ["Ag", "2c", 0, 0.5, 0.25], ["Ga", "2d", 0, 0.5, 0.75], ["Ge", "4e", 0, 0, 0.3831]], "relaxed_in": "r²SCAN", "starting_structure": "a calculated one from the Alexandria database"}, "ground_state": {"method": "r²SCAN", "program": "dft", "energy_above_hull_meV_per_atom": 46, "magnetic_order": "none"}, "notes_on_the_results": {"notes": ["No value is given. In r²SCAN it has an imaginary harmonic phonon, of 6.3i meV at Γ. The crystal may distort, or be held by its atoms' own motion, or the functional may be wrong. Over the two modes of that frequency, Ge has 55% of the atoms' mean square displacement, Ga 23% and Ag 22%. That displacement is 100% in the plane of a and b. Of the mean square motion between Ge and its nearest neighbours (Ga, Ag and Ge), 1% is along the bonds and the rest across them."]}, "run_times": {"this_property": ["r²SCAN single point, 2 runs (5 atoms): 5 s (75 k-points) and 20 s (864 k-points) on 4 vCPUs (Intel Xeon).", "r²SCAN relaxation (5 atoms, 400 k-points, 3 steps): 11 s on 4 vCPUs (Intel Xeon).", "r²SCAN DFPT electron–phonon coupling with its ground state, Boltzmann resistivity and Eliashberg equations, stopped early after an imaginary phonon (5 atoms, 432 k-points, 16-point q-mesh): 2.1 min on 60 vCPUs (Intel Xeon).", "Together these used 2.1 vCPU-hours."]}}